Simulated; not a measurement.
{"formula": "Hf3Cu4Si2", "space_group": "P-62m", "property": "electric field gradients and quadrupole couplings", "method": {"name": "r²SCAN", "program": "dft", "known_error": "In our tests on 74 crystals, 83 quadrupole couplings of various elements lay typically 10% from the measured ones, and within 25% four times in five, though small ones can be far off."}, "notes": ["The gradients are for atoms at rest. Vzz is the tensor's principal value of largest size. A coupling is the size of eQVzz/h, for the isotope's tabulated quadrupole moment Q (Stone, IAEA, INDC(NDS)-0833, 2021). A site's number counts its element's sites in the structure's order.", "Spin–orbit coupling is left out, which can move the gradients at and beside Hf. In our tests it moved some heavy elements' by next to nothing, and Bi's in Bi₂Se₃ by over half."], "caution": "Some of these results are doubtful; see the notes after them.", "values": {"sites": {"Hf": {"Vzz_1e21_V_per_m2": -8.54, "asymmetry": 0.26, "isotope": "177Hf", "quadrupole_coupling_size_MHz": 696, "highest_NQR_line_MHz": 148}, "Cu1": {"Vzz_1e21_V_per_m2": -6.66, "asymmetry": 0.0, "Vzz_axis": "along c", "isotope": "63Cu", "quadrupole_coupling_size_MHz": 35.5, "highest_NQR_line_MHz": 17.7}, "Cu2": {"Vzz_1e21_V_per_m2": -3.03, "asymmetry": 0.39, "Vzz_axis": "along c", "isotope": "63Cu", "quadrupole_coupling_size_MHz": 16.1, "highest_NQR_line_MHz": 8.26}, "Si": {"Vzz_1e21_V_per_m2": -1.56, "asymmetry": 0.0}}}, "structure": {"cell": {"a": 6.264, "c": 3.958}, "sites": [["Hf", "3f", 0.4129, 0, 0], ["Cu", "1a", 0, 0, 0], ["Cu", "3g", 0.7533, 0, 0.5], ["Si", "2d", "1/3", "2/3", 0.5]], "relaxed_in": "r²SCAN", "starting_structure": "a calculated one from the Materials Project"}, "ground_state": {"method": "r²SCAN", "program": "dft", "energy_above_hull_meV_per_atom": 0, "magnetic_order": "none"}, "notes_on_the_results": {"notes": ["By Löwdin's projections, Cu1's d orbitals hold 9.66 electrons, and dxy + dx²−y² − (dxz + dyz)/2 − dz² is −0.05, with z along the axis of Vzz; Cu2's d orbitals hold 9.66 electrons, and dxy + dx²−y² − (dxz + dyz)/2 − dz² is −0.02, with z along the axis of Vzz. These counts move charge from anions to cations, so they compare only between sites with like neighbours, and to about 0.03 electron. A positive imbalance makes Vzz more positive, but uneven p orbitals, which aren't counted, often outweigh it.", "At Hf and Si, a coarser mesh of k-points may change the gradient by up to a quarter, or by 0.04 × 10²¹ V/m² where it is small."]}, "run_times": {"this_property": ["r²SCAN single point with electric field gradients (9 atoms, 3,549 k-points): 31 s on 16 vCPUs (AMD EPYC).", "r²SCAN single point with electric field gradients (9 atoms, 1,600 k-points): 43 s on 4 vCPUs (AMD EPYC).", "r²SCAN single point (9 atoms, 832 k-points): 38 s on 4 vCPUs (AMD EPYC).", "Together these used 14 vCPU-minutes."]}}